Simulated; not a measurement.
{"formula": "C16H18BrNO4", "space_group": "P2_1", "property": "Bader charges", "method": {"name": "r²SCAN+rVV10, with Bader's analysis of the density", "program": "our DFT code", "known_error": "In our tests on over 100 crystals, our DFT code's and VASP's mean charges of an element differed by 0.01 e in the median, and by about 0.3 e at most, in perchlorates, where our DFT code's match a calculation with all the electrons."}, "notes": ["Sites are numbered by element in the order of the structure's list, and are given only where an element's atoms differ by 0.05 e or more.", "A Bader charge is not an oxidation state: in a salt it's usually smaller, and in an alloy it also counts how the atoms share the space.", "Our own script averages the atoms' charges, and gives any maximum of the density on a bond between two like atoms of a non-metal or metalloid to those atoms.", "The remaining notes are on the crystal's structure and ground state.", "In a crystal of molecules, the gap in r²SCAN+rVV10 was typically 35 to 45% narrower than by G₀W₀ in our tests."], "values": {"mean_charges_e": {"C": 0.14, "H": 0.06, "O": -0.85, "N": 0.36, "Br": -0.12}, "charges_of_unlike_sites_e": {"C1": 0.03, "C2": -0.03, "C3": -0.03, "C4": 0.01, "C5": 0.06, "C6": 0.02, "C7": -0.06, "C8": 1.62, "C9": 0.0, "C10": 0.03, "C11": 0.01, "C12": 0.01, "C13": -0.13, "C14": 0.21, "C15": 0.0, "C16": 0.42, "H1": 0.03, "H2": 0.01, "H3": 0.06, "H4": 0.05, "H5": 0.11, "H6": 0.05, "H7": 0.07, "H8": 0.05, "H9": 0.02, "H10": 0.02, "H11": 0.03, "H12": 0.07, "H13": 0.03, "H14": 0.08, "H15": 0.09, "H16": 0.05, "H17": 0.12, "H18": 0.05, "O1": -1.26, "O2": -1.15, "O3": -0.51, "O4": -0.51}, "mean_basin_volumes_Å3": {"C": 9.2, "H": 6.3, "O": 15.8, "N": 6.8, "Br": 38.4}}, "structure": {"cell": {"a": 7.819, "b": 5.991, "c": 16.76, "beta": 99.35}, "sites": [["C", "2a", 0.0191, 0, 0.1945], ["C", "2a", 0.025, 0.9605, 0.3433], ["C", "2a", 0.0421, 0.1332, 0.3999], ["C", "2a", 0.0812, 0.5503, 0.8915], ["C", "2a", 0.0926, 0.4823, 0.7377], ["C", "2a", 0.1008, 0.3526, 0.9492], ["C", "2a", 0.1214, 0.7656, 0.3623], ["C", "2a", 0.1396, 0.1961, 0.2121], ["C", "2a", 0.1499, 0.1125, 0.4744], ["C", "2a", 0.1982, 0.1529, 0.9206], ["C", "2a", 0.2226, 0.284, 0.7476], ["C", "2a", 0.2295, 0.7417, 0.4361], ["C", "2a", 0.2418, 0.9157, 0.4912], ["C", "2a", 0.359, 0.2246, 0.8914], ["C", "2a", 0.3698, 0.2954, 0.8166], ["C", "2a", 0.4123, 0.3424, 0.2018], ["H", "2a", 0.0279, 0.7956, 0.0425], ["H", "2a", 0.0124, 0.6803, 0.9192], ["H", "2a", 0.0296, 0.787, 0.6141], ["H", "2a", 0.0965, 0.8481, 0.1932], ["H", "2a", 0.1136, 0.6296, 0.3193], ["H", "2a", 0.1155, 0.0708, 0.8703], ["H", "2a", 0.1602, 0.2472, 0.5181], ["H", "2a", 0.1491, 0.1302, 0.7516], ["H", "2a", 0.1684, 0.4101, 1.0079], ["H", "2a", 0.1652, 0.6387, 0.7375], ["H", "2a", 0.2072, 0.6236, 0.8867], ["H", "2a", 0.2276, 0.031, 0.9691], ["H", "2a", 0.2772, 0.2755, 0.6917], ["H", "2a", 0.3032, 0.59, 0.4502], ["H", "2a", 0.3619, 0.4506, 0.1513], ["H", "2a", 0.4179, 0.4357, 0.258], ["H", "2a", 0.4931, 0.3616, 0.8056], ["H", "2a", 0.4611, 0.7779, 0.8051], ["O", "2a", 0.0924, 0.3822, 0.2274], ["O", "2a", 0.3017, 0.1501, 0.2018], ["O", "2a", 0.3434, 0.7652, 0.0687], ["O", "2a", 0.4939, 0.2422, 0.024], ["N", "2a", 0.486, 0.7461, 0.0475], ["Br", "2a", 0.3885, 0.8771, 0.5928]], "relaxed_in": "r²SCAN+rVV10", "starting_structure": "a measured one from the Crystallography Open Database"}, "ground_state": {"method": "r²SCAN+rVV10", "program": "our DFT code", "energy_above_hull_meV_per_atom": 297, "magnetic_order": "none"}, "notes_on_the_results": {"notes": ["The basins leave out 5% of the cell, where the density is under 0.001 electrons per bohr³.", "The remaining notes are on the crystal's structure and ground state.", "Its volume ends 7% smaller than in the measured structure from which it began. The calculation leaves out thermal and zero-point expansion."]}, "run_times": {"this_property": ["Our DFT code, r²SCAN+rVV10 single point with Bader charges (80 atoms, 60 k-points): 84 s on 16 vCPUs (Intel Xeon)."]}}